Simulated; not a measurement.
{"formula": "C7H7ClCuNO2", "space_group": "P2_1/c", "property": "refractive index and optical absorption", "method": {"name": "r²SCAN+rVV10 by independent particles, moved to HSE06's gap, without excitons, local fields, phonons or spin–orbit coupling", "program": "dft", "known_error": "In our tests on 54 crystals with direct gaps over 1.2 eV, it missed the refractive index measured below the gap by 3% on average, while Abbe numbers were about a quarter too high, and absorption near the edge was often only half the measured."}, "notes": ["Local fields would lower the index and the absorption most for light polarised perpendicular to its chains.", "The onsets share the error of HSE06's gap. In our tests on 80 compounds of Cu or Ag, HSE06 missed the measured gap by 0.35 eV on average, and was usually too narrow.", "Coordinates of k are in the reciprocal axes of the conventional cell.", "The remaining notes are on the crystal's structure and ground state.", "r²SCAN binds monovalent Cu in halides too weakly against divalent Cu and the metal, by 0.3 to 0.5 eV for each Cu atom in our tests against measurement. So it makes the real CuCl, CuBr and CuI unstable, and halides with less Cu too stable.", "r²SCAN+rVV10 puts Cu's and Ag's filled d levels too high, so such a compound's gap is typically 0.6 to 1.1 eV too narrow, and can close."], "values": {"refractive_index_at_long_wavelengths": 1.83, "electronic_permittivity": 3.36, "refractive_index_at_589_nm": 1.91, "refractive_index_at_589_nm_by_polarisation": {"at 23° from a": 1.67, "at 16° from c": 1.94, "along b": 2.1}, "birefringence_at_long_wavelengths": 0.371, "birefringence_at_589_nm": 0.435, "abbe_number": null, "onset_of_direct_absorption_at_1_per_μm_eV": 2.63, "onset_above_band_gap_eV": 0.07, "onset_of_direct_absorption_at_10_per_μm_eV": 3.46, "direct_absorption_at_589_nm_per_μm": 0, "efficiency_of_an_ideal_solar_cell_0.5_μm_thick_by_direct_absorption_percent": 9.7}, "structure": {"cell": {"a": 3.655, "b": 15.549, "c": 13.325, "beta": 97}, "sites": [["N", "4e", 0.2457, 0.1623, 0.1113], ["H", "4e", -0.0047, 0.2555, 0.8267], ["H", "4e", 0.0729, 0.5942, 0.1784], ["H", "4e", 0.136, 0.1186, 0.7426], ["H", "4e", 0.1776, 0.5492, 0.3015], ["H", "4e", 0.2685, 0.0401, 0.2618], ["H", "4e", 0.4242, 0.23, -0.0063], ["H", "4e", 0.4261, 0.5548, 0.0521], ["Cu", "4e", 0.2536, 0.0551, 0.0321], ["C", "4e", 0.0309, 0.0831, 0.2498], ["C", "4e", 0.0912, 0.2439, 0.2529], ["C", "4e", 0.1279, 0.1657, 0.2039], ["C", "4e", 0.1674, 0.18, 0.7063], ["C", "4e", 0.2884, 0.184, 0.6111], ["C", "4e", 0.3262, 0.236, 0.067], ["C", "4e", 0.3755, 0.1041, 0.5601], ["O", "4e", 0.3166, 0.0332, 0.5964], ["O", "4e", 0.4813, 0.6139, 0.025], ["Cl", "4e", 0.3083, 0.5826, 0.5888]], "relaxed_in": "r²SCAN+rVV10", "starting_structure": "a measured one from the Crystallography Open Database"}, "ground_state": {"method": "r²SCAN+rVV10", "program": "dft", "energy_above_hull_meV_per_atom": 188, "magnetic_order": "none"}, "notes_on_the_results": {"notes": ["Every transition is moved up by 1.28 eV, which makes the least direct gap 2.58 eV, as in HSE06. That is also its band gap, to within 0.02 eV.", "The transition across r²SCAN+rVV10's least direct gap, at the zone-boundary point k = (0.5, 0, 0), is forbidden or nearly so: its Kane energy 2|p|²/m is under 0.01 eV. The first transition at that point whose mean Kane energy is 1 eV or more lies 3.02 eV higher.", "The polarisations' onsets lie close together: their spread, from where one reaches 1 per μm to where all do, is 0.04 eV.", "Up to 10 eV, the mean ε₂, smoothed by 0.1 eV, has 6 peaks, of which the lowest in energy and the most prominent are 0.96 at 3.5 eV, 4.8 at 5.5 eV, 3.2 at 6.2 eV and 3.7 at 7.1 eV.", "The mean index rises by 0.1107 from 656 to 486 nm, for an Abbe number of 8.2, which doesn't count, since the crystal absorbs at or near those wavelengths.", "Sunlight (AM1.5G) offers 5.5 mA/cm² above the band gap of 2.56 eV, of which a film 500 nm thick on a mirror, with no reflection at its front, absorbs 4.7. With only the radiative loss of a perfect absorber with that gap, a film's efficiency would be 9.7%.", "The remaining notes are on the crystal's structure and ground state.", "Its volume ends 6% smaller than in the measured structure from which it began. The calculation leaves out thermal and zero-point expansion."]}, "run_times": {"this_property": ["HSE06 single point with band energies (76 atoms, 12 k-points, bands at 7 k-points): 45 s on 32 vCPUs (AMD EPYC).", "r²SCAN+rVV10 single point with independent-particle optics (76 atoms, 24 k-points, 12-point k-mesh for the optics, 338 bands, k·p interpolation between the k-points): 44 s on 16 vCPUs (AMD EPYC).", "r²SCAN+rVV10 single point with independent-particle optics (76 atoms, 24 k-points, 1 k-point for the optics, 91 empty bands): 53 s on 16 vCPUs (AMD EPYC).", "Together these used 50 vCPU-minutes."]}}